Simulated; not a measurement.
{"formula": "Rb2KAu3Bi2", "space_group": "R-3m", "property": "effective masses", "method": {"name": "r²SCAN+rVV10 without spin–orbit coupling or phonons, as the bare bands' conductivity masses, averaged over each edge's carriers at 300 K", "program": "The DFT code and BoltzTraP2 26.3.1", "known_error": "Without spin–orbit coupling, masses in compounds of Tl, Pb, Bi, Po or At can be far off, and in our tests on two lead chalcogenides were about four times the measured ones or more."}, "notes": ["A carrier's mass is the harmonic mean over directions.", "The distance to the next band is the least at one k-point, among the states within 0.1 eV of the edge.", "Spin–orbit coupling on its heavy atoms can change the masses markedly.", "Coordinates of k are in the reciprocal axes of the conventional cell.", "The remaining notes are on the crystal's structure and ground state.", "Without spin–orbit coupling, the gap in r²SCAN+rVV10 of a compound of Pb, Bi or Po can be far wider than the real one, as it is in PbTe and Bi₂Te₃.", "With spin–orbit coupling a gap in r²SCAN+rVV10 is usually too narrow, so it needn't be nearer the real one than the gap without."], "values": {"electron_mass_mₑ": 0.27, "electron_masses_by_direction_mₑ": {"in the ab plane": 0.19, "along c": 3.1}, "electron_density_of_states_mass_mₑ": 0.47, "effective_density_of_conduction_states_at_300_K_per_cm3": 8.1e+18, "conduction_bottom_at": "zone-boundary point k = (0, 0, 1.5)", "distance_to_the_next_conduction_band_eV": 0.79, "hole_mass_mₑ": 0.52, "hole_masses_by_direction_mₑ": {"in the ab plane": 0.71, "along c": 0.34}, "hole_density_of_states_mass_mₑ": 3.0, "effective_density_of_valence_states_at_300_K_per_cm3": 1.3e+20, "valence_top_at": "near k = (0.19, 0.41, 1)", "distance_to_the_next_valence_band_eV": 0.13}, "structure": {"cell": {"a": 6.372, "c": 22.131}, "sites": [["Rb", "6c", 0, 0, 0.4219], ["K", "3a", 0, 0, 0], ["Au", "9d", 0.5, 0, 0.5], ["Bi", "6c", 0, 0, 0.2598]], "relaxed_in": "r²SCAN+rVV10", "starting_structure": "a calculated one from the Open Quantum Materials Database"}, "ground_state": {"method": "r²SCAN+rVV10", "program": "dft", "energy_above_hull_meV_per_atom": 25, "magnetic_order": "none"}, "run_times": {"this_property": ["r²SCAN+rVV10 single point with band energies, 2 runs (8 atoms, 36 k-points): 9 s (bands at 1 k-point) and 13 s (bands at 32 k-points) on 4 vCPUs (Intel Xeon).", "r²SCAN+rVV10 single point with band energies, 5 runs (8 atoms, 36 k-points): from 13 s (bands at 253 k-points) to 22 s (bands at 200 k-points) on 16 vCPUs (Intel Xeon), summing to 88 s.", "BoltzTraP2, band interpolation and Boltzmann transport (8 atoms, 4 bands, 704 irreducible k-points): 14 s on 4 vCPUs (AMD EPYC).", "Together these used 26 vCPU-minutes."]}}